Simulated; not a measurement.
{"formula": "BaCu2V2O8", "space_group": "I-42d", "property": "a calculation that gave no result", "of": {"calculation": "magnetocrystalline anisotropy", "settings": {"functional": "r2SCAN", "self-consistent": false}}, "method": {"name": "magnetocrystalline anisotropy, for the crystal as relaxed in r²SCAN+U (U = 3 eV on Cu and 1 eV on V)", "program": "dft"}, "notes": ["The remaining notes are on the crystal's structure and ground state.", "In our tests on ten oxides and oxychlorides of divalent Cu, the gap in r²SCAN with a U missed measured ones by 0.4 eV on average, and was from 1.0 too narrow to 0.4 too wide.", "r²SCAN+U can choose the wrong magnetic order, or give one to a crystal that really has none."], "structure": {"cell": {"a": 12.819, "c": 8.121}, "sites": [["Ba", "4a", 0, 0, 0], ["Ba", "4b", 0, 0, 0.5], ["Cu", "16e", 0.1583, 0.1755, 0.2564], ["V", "8d", 0.4461, 0.25, 0.125], ["V", "8d", 0.9028, 0.25, 0.125], ["O", "16e", 0.0199, 0.6628, 0.0322], ["O", "16e", 0.0226, 0.6599, 0.5246], ["O", "16e", 0.1304, 0.1825, 0.4895], ["O", "16e", 0.172, 0.677, 0.268]], "relaxed_in": "r²SCAN+U (U = 3 eV on Cu and 1 eV on V)", "starting_structure": "a measured one from the Crystallography Open Database"}, "ground_state": {"method": "r²SCAN+U", "program": "dft", "energy_above_hull_meV_per_atom": 0, "magnetic_order": "antiferromagnetic"}, "notes_on_the_results": {"notes": ["The anisotropy is not settled, since the spins' response to spin–orbit coupling comes out unstable. An unstable response may be the method's fault, or the calculated collinear order may be no minimum."]}, "run_times": {"this_calculation": ["r²SCAN single point with force-theorem magnetic anisotropy, stopped by an error, 3 runs (52 atoms, 3×3×3 k-mesh, spin-polarised): 6.7 to 13 min each on 16 vCPUs (AMD EPYC), summing to 28 min."]}}